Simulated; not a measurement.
{"formula": "Hf2NiPd", "space_group": "C2/m", "property": "relaxed structure and formation energy", "method": {"name": "r²SCAN", "program": "dft", "known_error": "On alloys and other crystals with few anions or none in our tests, it missed measured formation enthalpies by 0.05 eV per atom and volumes by 1.5% on average. Its competing phases and elements may have used any of our builds. Put on one zero, their energies agreed within 0.13 meV per atom in nine of ten, but about one magnetic run in fifty ended in another state."}, "notes": ["A learned potential took the relaxation's first steps, and DFT finished it. No distortion of lower symmetry was looked for, except any that an order of spins or orbitals brings, so the crystal may be unstable against one.", "The values with spin–orbit coupling rest on a further run, with no atom moved. All the others leave it out.", "The hull is built from a list of measured and predicted phases of these elements, in the same method. Most of those were relaxed by a learned potential and then loosely by DFT, which in a few left the potential's cell as it was.", "In our tests the cohesive energies of 22 transition metals missed by 0.4 eV per atom on average, and a compound carries its elements' errors in proportion.", "The states at the Fermi level are averaged over about 0.1 eV.", "A label such as Hf1 counts that element's sites, in the structure's order.", "The formation energy is relative to hcp Hf, ferromagnetic fcc Ni and fcc Pd (ferromagnetic in r²SCAN, unlike the real metal; the moments lower that metal by about 10 meV per Pd atom).", "Our list of phases has no other structure of this formula, so none was compared."], "structure": {"cell": {"a": 12.927, "b": 3.284, "c": 8.405, "beta": 129.33}, "sites": [["Hf", "4i", 0.1372, 0, 0.244], ["Hf", "4i", 0.1422, 0, 0.783], ["Ni", "4i", 0.4165, 0, 0.0394], ["Pd", "4i", 0.41, 0, 0.5404]], "relaxed_in": "r²SCAN", "before_relaxation": {"source": "a guess, made by putting other elements into another crystal's structure, and relaxing or resizing it with learned potentials", "space_group": "C2/m", "cell": {"a": 12.974, "b": 3.243, "c": 8.504, "beta": 130.01}, "sites": [["Hf", "4i", 0.1367, 0, 0.245], ["Hf", "4i", 0.1438, 0, 0.7832], ["Ni", "4i", 0.4152, 0, 0.0378], ["Pd", "4i", 0.4105, 0, 0.5407]]}}, "values": {"formation_energy_eV_per_atom": -0.602, "energy_above_hull_meV_per_atom": 0, "cohesive_energy_eV_per_atom": 5.97, "band_gap_eV": 0.0, "states_at_fermi_level_per_eV_per_atom": 0.53, "unenhanced_sommerfeld_coefficient_mJ_per_K2_per_mol_of_atoms": 1.25, "density_g_per_cm3": 12.56, "volume_Å3_per_atom": 17.25, "magnetic_order": "none", "formation_energy_with_spin_orbit_eV_per_atom": -0.607, "band_gap_with_spin_orbit_eV": 0.0, "states_at_fermi_level_with_spin_orbit_per_eV_per_atom": 0.55, "dimensions_of_bonding": 3, "is_polar": false, "nearest_neighbours_Å": {"Hf–Ni": 2.6, "Ni–Pd": 2.73}, "neighbours": {"Hf1": "4 Ni (2 at 2.60 and 2 at 2.75 Å), 3 Pd (1 at 2.74 and 2 at 2.78 Å) and 8 Hf at 3.28 to 3.72 Å", "Hf2": "3 Ni (2 at 2.63 and 1 at 2.74 Å), 4 Pd (2 at 2.85 and 2 at 2.87 Å) and 7 Hf at 3.28 to 3.47 Å", "Ni": "7 Hf at 2.60 to 2.75 Å, 1 Ni at 2.63 Å and 1 Pd at 2.73 Å", "Pd": "1 Ni at 2.73 Å, 7 Hf at 2.74 to 2.87 Å and 3 Pd (1 at 2.81 and 2 at 3.28 Å)"}, "lowest_mixture_of_other_formulas": [{"formula": "HfNi", "space_group": "Cmcm", "share_of_atoms": 0.5, "formation_energy_eV_per_atom": -0.5, "structure_is_from": "the Materials Project"}, {"formula": "HfPd", "space_group": "Cmcm", "share_of_atoms": 0.5, "formation_energy_eV_per_atom": -0.684, "structure_is_from": "the Materials Project"}], "energy_above_that_mixture_meV_per_atom": -10}, "notes_on_the_results": {"notes": ["The relaxed crystal is itself among the listed phases, one built by analogy with a form of Hf₂CoPd.", "No lower state came from starting with parallel or opposed spins."]}, "run_times": {"relaxation_and_ground_state": ["The learned potential PET-OMat, first guess at the structure, which DFT may not use (8 atoms): 9 s on 4 vCPUs (AMD EPYC).", "r²SCAN single point, 4 runs (8 atoms): from 19 s (81 k-points, spin-polarised) to 23 s (288 k-points, light settings) on 4 vCPUs (AMD EPYC), summing to 82 s.", "r²SCAN single point, 9 runs: from 12 s (8 atoms, 288 k-points, spin-polarised, light settings) to 33 s (16 atoms, 144 k-points, spin-polarised, light settings) on 16 vCPUs (AMD EPYC), summing to 2.8 min.", "r²SCAN relaxation (8 atoms, 288 k-points, 5 steps): 17 s on 16 vCPUs (AMD EPYC).", "r²SCAN single point with band energies (8 atoms, 324 k-points, bands at 414 k-points): 21 s on 16 vCPUs (AMD EPYC).", "r²SCAN single point with density of states (8 atoms, 135 k-points, 1,080-point k-mesh for the density of states): 15 s on 16 vCPUs (AMD EPYC).", "r²SCAN+SOC single point with density of states (8 atoms, 135 k-points, 1,080-point k-mesh for the density of states): 62 s on 16 vCPUs (AMD EPYC).", "Together these used 82 vCPU-minutes."]}}